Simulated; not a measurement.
{"formula": "CaMgP2O7", "space_group": "P-1", "property": "point defect", "of": {"defect": "Li on Mg's site"}, "method": {"name": "HSE06 supercell at one k-point, with the atoms held where r²SCAN left them after a search in PBEsol, and corrected for its size", "program": "VASP 6.6.1, with our DFT code for the band gap and the permittivities, and pydefect 0.10.1 for the correction", "known_error": "Only two deep acceptors' levels were checked, which were 0.06 and 0.13 eV deeper than measured; it binds localised holes less deeply than our study in r²SCAN, by up to 2 eV in the widest gaps."}, "notes": ["Charges from +1 to −1 were calculated, in a supercell of 88 atoms whose images lie 9.5 Å apart. There, at one mean-value k-point, away from Γ, VASP relaxed eight defect structures with PBEsol, and then, with r²SCAN, the best at each charge that the defect held. A relaxation stops, often at its first step in the second functional, once it is predicted to gain under 4 meV more in the first or 8 meV in the second, and that gain is counted. One that runs out of steps may have up to 50 meV left. The size correction (after Kumagai and Oba) uses a static permittivity of 6.8 to 10.7 by axis.", "Only the nearest neighbours are listed, so longer bonds may be left out.", "The remaining notes are on the crystal's structure and ground state.", "The gap in r²SCAN is typically 20 to 30% too narrow, by our tests."], "caution": "Some of these results are doubtful; see the notes after them.", "values": {"host_band_gap_eV": 7.22, "stable_charges": [0, -1], "further_charges_may_be_stable": true, "transition_levels": [{"charges": "0/-1", "above_valence_band_eV": 0.77, "below_conduction_band_eV": 6.45}]}, "structure": {"cell": {"a": 6.437, "b": 6.531, "c": 6.622, "alpha": 66.14, "beta": 87.03, "gamma": 82.52}, "sites": [["Ca", "2i", 0.14, 0.2313, 0.3203], ["Mg", "2i", 0.3512, 0.4017, 0.7251], ["P", "2i", 0.142, 0.7307, 0.2493], ["P", "2i", 0.3709, 0.8615, 0.8276], ["O", "2i", 0.029, 0.3949, 0.7828], ["O", "2i", 0.066, 0.8838, 0.3631], ["O", "2i", 0.2195, 0.8947, 0.0169], ["O", "2i", 0.2716, 0.7066, 0.7534], ["O", "2i", 0.3283, 0.5542, 0.3646], ["O", "2i", 0.3743, 0.1023, 0.6575], ["O", "2i", 0.4158, 0.244, 0.063]], "relaxed_in": "r²SCAN", "starting_structure": "a guess, made by putting other elements into another crystal's structure, and relaxing or resizing it with learned potentials"}, "ground_state": {"method": "r²SCAN", "program": "our DFT code", "energy_above_hull_meV_per_atom": 0, "magnetic_order": "none"}, "notes_on_the_results": {"notes": ["VASP then ran HSE06 on two of the defect's structures and on the perfect cell, with the atoms held. Those are the states that were stable in r²SCAN or might become so, and the hybrid hasn't tested any other charge. The valence-band top is the perfect cell's highest level, moved by r²SCAN's step from its k-point to the true top, and the gap of 7.2 eV is HSE06's by our DFT code.", "As the Fermi level rises through the gap, the defect's charge goes from 0 to −1. (0/−1) lies 0.77 eV above the valence-band top and 6.45 eV below the conduction-band bottom. No positive state was found to be stable in the gap (but no starting structure put a second hole into the first one's distortion).", "Counting from the valence-band top, the study from r²SCAN's energies, in the same gap, has (0/−1) at 1.83 eV. That study's energy at a charge of 0 isn't plain r²SCAN's, whose self-interaction tends to spread a carrier. The trapped hole's energy is taken from its orbital, as calculated in the same structure without that carrier.", "At a charge of −1, it has 6 O at 2.10 to 2.39 Å, where Mg had 6 O at 2.07 to 2.19 Å. At a charge of 0, with one unpaired electron and 88% of the atoms' spin on two O, it has 6 O at 2.01 to 2.41 Å, where Mg had 6 O at 2.07 to 2.19 Å.", "With self-interaction taken out, the study in r²SCAN traps a hole 1.83 eV from the valence-band top, at a charge of 0. Methods can differ by half an eV or more on such a carrier, even on one structure.", "HSE06 often makes so wide a gap too narrow, by a few tenths of an eV or, in the widest, by over 2 eV, so levels may lie further from one edge or both than is given, and one just inside the true gap may be missed."]}, "run_times": {"this_property": ["Our DFT code, r²SCAN single point (22 atoms, 48 k-points): 14 s on 4 vCPUs (AMD EPYC).", "Our DFT code, HSE06 single point with band energies (22 atoms, 3×3×3 k-mesh, bands at 1 k-point): 82 s on 16 vCPUs (AMD EPYC).", "Our DFT code, r²SCAN single point with band energies (22 atoms, 80 k-points, bands at 4 k-points): 12 s on 16 vCPUs (AMD EPYC).", "Our DFT code, r²SCAN DFPT Γ-point phonons, permittivity and Born charges with their ground state (22 atoms, 48 k-points, further k-points of its own for the field's response): 58 s on 16 vCPUs (AMD EPYC).", "pydefect, finite-size charge corrections, 18 runs: 2 to 4 s each on 4 vCPUs, summing to 48 s.", "Its runs, timed or not, include those on the perfect crystal, and the semilocal search for the defect's structures."]}}